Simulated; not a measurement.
{"formula": "CuN4H12I4", "space_group": "C2/m", "property": "magnetic ground state among collinear orders", "method": {"name": "r²SCAN+U+rVV10 (U = 3 eV on Cu)", "program": "dft", "known_error": "It can choose the wrong order, or give one to a crystal that really has none, and on three antiferromagnets of divalent Cu in our tests, r²SCAN with a U made the strongest coupling 1.3 to 1.9 times the measured one. Its competing phases and elements may have used one too. Put on one zero, their energies agreed within 0.13 meV per atom in nine of ten, but about one magnetic run in fifty ended in another state."}, "notes": ["The moments are spins alone, and a site's is that within a sphere whose radius is about 0.4 of its atom's shortest bond.", "The values with spin–orbit coupling rest on a further run, with no atom moved and the spins started along c. All the others leave it out.", "In our tests on ten oxides and oxychlorides of divalent Cu, the gap in r²SCAN with a U missed measured ones by 0.4 eV on average, and was from 1.0 too narrow to 0.4 too wide.", "With spin–orbit coupling a gap in r²SCAN+U+rVV10 is usually too narrow, so it needn't be nearer the real one than the gap without."], "caution": "Some of these results are doubtful; see the notes after them.", "values": {"magnetic_order": "ferromagnetic", "kind_of_order_is_decided_in_this_method": false, "net_moment_μB_per_formula_unit": 1.0, "magnetisation_T": 0.037, "site_moments_μB": {"Cu": 0.67, "N": 0.03}, "with_spin_orbit": {"sizes_of_spin_moments_μB": {"Cu": 0.67}, "net_spin_moment_μB_per_formula_unit": 1.0}, "without_it_on_the_same_k_points": {"sizes_of_spin_moments_μB": {"Cu": 0.67}, "net_spin_moment_μB_per_formula_unit": 1.0}, "list_of_orders": [{"order": "parallel spins", "energy_meV_per_magnetic_atom": 0}, {"order": "spins opposed in all of the Cu–Cu pairs at 6.52 Å and none at 7.36 Å", "energy_meV_per_magnetic_atom": 0.0}, {"order": "spins opposed in none of the Cu–Cu pairs at 6.52 Å and half at 7.36 Å", "energy_meV_per_magnetic_atom": 0.1}, {"order": "spins opposed in all of the Cu–Cu pairs at 6.52 Å and half at 7.36 Å", "energy_meV_per_magnetic_atom": 0.1}]}, "structure": {"cell": {"a": 11.803, "b": 8.786, "c": 6.516, "beta": 111.76}, "sites": [["Cu", "2a", 0, 0, 0], ["N", "8j", 0.0931, 0.166, 0.2122], ["H", "8j", 0.036, 0.2514, 0.2192], ["H", "8j", 0.1357, 0.1288, 0.3708], ["H", "8j", 0.1586, 0.2151, 0.1668], ["I", "4i", 0.1987, 0, 0.7822], ["I", "4i", 0.4076, 0, 0.2828]], "relaxed_in": "r²SCAN+U+rVV10 (U = 3 eV on Cu)", "starting_structure": "a calculated one from the Materials Project"}, "ground_state": {"method": "r²SCAN+U+rVV10", "program": "dft", "energy_above_hull_meV_per_atom": 65}, "notes_on_the_results": {"notes": ["By their coarse meshes of k-points, the list's energies can be several meV off.", "The lowest orders that were compared lie within 1 meV per magnetic atom of each other, so in this method the crystal would order only below about 10 K, if at all, unless other pairs of spins couple more strongly.", "The magnetic order is undecided, since the lowest states are too close to rank with confidence. One of them has opposed spins and no net moment, and the values are for another.", "This is the lowest state found from seven collinear starts. The list's distances and energies, per Cu, are from rougher runs with fewer k-points, on the structure relaxed from parallel spins. With the full k-points, and relaxed only where that promised a gain, the best other state lies within 0.1 meV per Cu of it. The gap depends on the order: in r²SCAN+U+rVV10 and on the same k-points, another state, with opposed spins and no net moment, has a gap that is 0.07 eV wider. The list leaves out further states, from +0.2 up.", "The electrons with a U may settle in several states, and this is the lowest that a search found in this cell."]}}